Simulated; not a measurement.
{"material": "Fd-3m LaRu₂(100) on I4/mmm Hf₃Te₂(001)", "family": "joints between two conductors", "design": {"substrate": "Hf3Te2", "film": "LaRu2", "fit": 1}, "method": "One abrupt interface between two stoichiometric slabs in vacuum, at 0 K, with the film strained to the substrate. Indices are on the axes of each space group's standard setting. Each crystal was relaxed beforehand in r²SCAN+rVV10 in VASP. The learned potential PET-MAD ranked its faces and endings, and with D3 chose the arrangement, and but for magnetic metals and some other magnets set the film's thinning and inner displacements and each slab's far face, which DFT holds as they are. r²SCAN+rVV10 in our DFT code (PAW, 480 eV, dipole correction) relaxed up to 6 Å on each side of the interface, and the same atoms of each slab alone, for up to three pairs of endings. The values are those of the pair with the highest work of separation less the cost of its two cuts, which is the potential's less what the bare slabs gain in DFT.", "check_against_measurements": {"summary": "The works were compared with published values for 30 pairs. The 6 pairs of solid elements, whose values rest on estimated surface energies, were 0.27 J/m² off (root mean square), but the 24 of a metal on a carbide, nitride or boride, mostly measured as liquid drops and then raised by 28% (the median by which the solid metals' calculated surface energies exceed their liquids' measured surface tensions), were 1.3 J/m² too high on average, and their differences hardly beat predicting none (1.15 against 1.26 J/m²). The work functions of 41 faces, nearly all of elements, were 0.31 eV off, and 0.11 eV too low on average. Works between other compounds, and the distance, are unchecked. About a fifth of the library was added after this comparison: most of its magnets, ordered alloys and semimetals, every crystal of over 24 atoms, and those with Pr, Nd or a noble gas.", "properties": {"work of separation": {"bar": "missed, with an error in a change of 1.18 J/m², against a bar of 0.45 and 1.44 for predicting no change", "least_change_taken_as_resolved": "1.45 J/m²"}, "contact potential": {"bar": "missed, with an error in a change of 0.41 eV, against a bar of 0.30 and 0.82 for predicting no change", "least_change_taken_as_resolved": "0.45 eV"}}}, "warnings": ["Nothing tests how far the two crystals would react in time, or whether this interface could be grown. Other faces, endings or oxygen contents can give very different values."], "substrate": {"formula": "Hf3Te2", "space_group": "I4/mmm", "lattice_lengths_A": [3.68, 3.68, 18.276], "face": "(001)", "cells_in_the_ending": 1, "outer_planes_before_relaxing": "Te, Hf at 1.3 Å", "on_the_relaxed_bare_face": "each element's outermost atom lies at a depth of 0.0 Å for Te and 1.3 Å for Hf", "bare_work_function_eV": 4.13}, "film": {"formula": "LaRu2", "space_group": "Fd-3m", "lattice_lengths_A": [7.657, 7.657, 7.657], "face": "(100)", "cells_in_the_ending": 1, "outer_planes_before_relaxing": "Ru₂, La at 1.0 Å, Ru₂ at 1.9 Å, La at 2.9 Å", "on_the_relaxed_bare_face": "each element's outermost atom lies at a depth of 0.0 Å for La and 0.1 Å for Ru", "note": "The lattice lengths are the unstrained crystal's, and the bare levels the strained film's.", "bare_work_function_eV": 3.74}, "fit": "1 cell of LaRu₂(100) on 2 of Hf₃Te₂(001), with [01-1] along [1-10], in 27.1 Å² and 41 atoms; the film is strained by −3.9% and −3.9% in the plane and +7.3% along its normal", "values": {"work_of_separation_J_per_m2": 1.36, "shortest_distance_across_A": 2.65, "contact_potential_eV": -0.39}, "standard_errors": {"work_of_separation_J_per_m2": 0.11, "contact_potential_eV": 0.34, "shortest_distance_across_A": 0.03}, "definitions": {"work_of_separation_J_per_m2": "The energy to part the interface into two relaxed slabs, with the film still strained.", "shortest_distance_across_A": "The shortest distance between an atom of the substrate and one of the film.", "contact_potential_eV": "The film's work function less the substrate's, on the bare faces that join.", "standard_errors": "Rough allowances for tied endings, a field in a slab, charge in r²SCAN's bands or a semimetal's gap on the k-mesh. They aren't statistical, and leave out the method's own error."}, "search": ["the learned potential PET-MAD, with D3's dispersion, relaxed 30 placings of 3 pairs of endings, and has a work of separation of 1.49 J/m² for this one", "Hf₃Te₂ ends, before relaxing and in one cell of its face, in Te, Hf at 1.3 Å", "LaRu₂ ends, before relaxing and in one cell of its face, in Ru₂, La at 1.0 Å, Ru₂ at 1.9 Å, La at 2.9 Å"], "other_endings": ["in the same DFT with LaRu₂ ending in Ru, La at 1.0 Å, Ru₂ at 1.9 Å, La at 2.9 Å (the cut goes through a plane of Ru₂, and leaves it partly filled, with Ru), which ranks 0.01 J/m² behind: contact potential −1.08 eV and work of separation 1.58 J/m², with a bare work function of 3.05 eV for LaRu₂ and Ru–Te nearest across (its joined cell's furthest atom, of Ru, moved 0.55 Å)", "in the same DFT with LaRu₂ ending in La, Ru₂ at 1.0 Å, La at 1.9 Å, Ru₂ at 2.9 Å, which ranks 0.32 J/m² behind: contact potential −1.52 eV and work of separation 1.04 J/m², with a bare work function of 2.61 eV for LaRu₂ and La–Te nearest across (its joined cell's furthest atom, of Ru, moved 0.26 Å)", "another pair of endings ties with the first, in this ranking or in the potential's alone, so its values could have come first"], "bonding": "shortest distance across 2.65 Å (Ru–Te, the film's atom first); contacts within 1.17 times their covalent radii and 0.7 Å of both atoms' shortest: Ru–Te 14.8 per nm² at 2.65–2.68 Å, La–Te 3.7 per nm² at 3.15 Å", "structure": {"cell_A": [[3.68, 3.68, 0.0], [-3.68, 3.68, 0.0], [0.0, 0.0, 43.2]], "symbols": "Te Hf Hf Hf Te Te Hf Hf Hf Te Te Hf Hf Hf Te Te Hf Hf Hf Te La Ru Ru La Ru Ru La Ru Ru La Ru Ru La Ru Ru La Ru Ru La Ru Ru", "substrate_atoms": 20, "positions_from_the_learned_potential_A": [[-1.84, 5.52, 6.53], [-3.68, 3.68, 7.86], [-1.84, 5.52, 9.54], [0.0, 0.0, 11.24], [1.84, 1.84, 12.55], [0.0, 0.0, 15.64], [1.84, 1.84, 16.95], [0.0, 0.01, 18.62], [-1.8, 5.51, 20.36], [-0.01, 0.05, 21.52], [-1.84, 1.84, 6.53], [0.0, 3.68, 7.86], [-1.84, 1.84, 9.54], [0.0, 3.68, 11.24], [-1.84, 1.84, 12.55], [0.0, 3.68, 15.64], [-1.84, 1.84, 16.95], [-0.0, 3.67, 18.67], [1.81, 5.53, 20.32], [0.03, 3.63, 21.69], [-1.08, 4.64, 36.67], [-0.19, 1.84, 35.64], [1.72, 3.76, 35.65], [0.77, 6.47, 34.63], [-0.16, 3.73, 33.69], [1.7, 1.86, 33.7], [2.61, 4.64, 32.6], [-0.15, 5.55, 31.59], [-1.98, 3.73, 31.59], [0.77, 2.79, 30.6], [3.52, 3.73, 29.56], [1.68, 5.55, 29.58], [-1.08, 4.63, 28.48], [-0.14, 1.91, 27.51], [1.72, 3.77, 27.55], [0.73, 6.5, 26.48], [-0.09, 3.66, 25.42], [1.61, 1.94, 25.37], [2.53, 4.65, 24.32], [-0.04, 5.62, 23.49], [-1.91, 3.84, 23.68]], "relaxed_positions_A": [[-1.84, 5.52, 6.53], [-3.68, 3.68, 7.86], [-1.84, 5.52, 9.54], [0.0, 0.0, 11.24], [1.84, 1.84, 12.55], [0.0, 0.0, 15.64], [1.84, 1.84, 16.95], [0.0, -0.0, 18.64], [-1.79, 5.48, 20.47], [-0.05, 0.07, 21.54], [-1.84, 1.84, 6.53], [0.0, 3.68, 7.86], [-1.84, 1.84, 9.54], [0.0, 3.68, 11.24], [-1.84, 1.84, 12.55], [0.0, 3.68, 15.64], [-1.84, 1.84, 16.95], [-0.01, 3.69, 18.69], [1.79, 5.56, 20.39], [0.06, 3.6, 21.75], [-1.07, 4.67, 36.72], [-0.18, 1.88, 35.69], [1.73, 3.8, 35.7], [0.78, 6.51, 34.68], [-0.15, 3.76, 33.74], [1.71, 1.9, 33.75], [2.62, 4.67, 32.65], [-0.14, 5.59, 31.64], [-1.97, 3.77, 31.64], [0.78, 2.82, 30.65], [3.53, 3.76, 29.61], [1.69, 5.59, 29.63], [-1.07, 4.67, 28.51], [-0.18, 1.9, 27.5], [1.73, 3.8, 27.51], [0.74, 6.54, 26.5], [-0.08, 3.67, 25.41], [1.62, 1.97, 25.35], [2.53, 4.73, 24.33], [-0.12, 5.62, 23.48], [-1.93, 3.76, 23.53]], "largest_force_eV_per_A": 0.05}, "run_times": ["structure search with the learned potential PET-MAD and D3 (41 atoms): 139 s on 16 vCPUs (AMD EPYC).", "r²SCAN+rVV10 relaxation of a slab in our DFT code, 7 runs (20 to 41 atoms): 46 to 478 s each on 16 vCPUs (Intel Xeon).", "r²SCAN+rVV10 single point of a slab in our DFT code, 7 runs (20 to 41 atoms): 48 to 190 s each on 16 vCPUs (Intel Xeon)."]}